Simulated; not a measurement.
{"formula": "Sr2Au5Ga2", "space_group": "P4/mmm", "property": "Bader charges", "method": {"name": "r²SCAN, with Bader's analysis of the density", "program": "our DFT code", "known_error": "In our tests on over 100 crystals, our DFT code's and VASP's mean charges of an element differed by 0.01 e in the median, and by about 0.3 e at most, in perchlorates, where our DFT code's match a calculation with all the electrons."}, "notes": ["Sites are numbered by element in the order of the structure's list, and are given only where an element's atoms differ by 0.05 e or more.", "A Bader charge is not an oxidation state: in a salt it's usually smaller, and in an alloy it also counts how the atoms share the space.", "Our own script averages the atoms' charges, and gives any maximum of the density on a bond between two like atoms of a non-metal or metalloid to those atoms.", "Electrons between the atoms, as in an electride, count as an atom's unless the density has a maximum there.", "The values leave out spin–orbit coupling."], "structure": {"cell": {"a": 4.685, "c": 8.924}, "sites": [["Sr", "1a", 0, 0, 0], ["Sr", "1b", 0, 0, 0.5], ["Au", "1c", 0.5, 0.5, 0], ["Au", "4i", 0, 0.5, 0.2338], ["Ga", "2h", 0.5, 0.5, 0.3535]], "relaxed_in": "r²SCAN", "starting_structure": "a calculated one from the Alexandria database"}, "values": {"mean_charges_e": {"Sr": 1.45, "Au": -0.72, "Ga": 0.36}, "charges_of_unlike_sites_e": {"Sr1": 1.42, "Sr2": 1.47, "Au1": -0.54, "Au2": -0.77}, "mean_basin_volumes_Å3": {"Sr": 17.7, "Au": 25.4, "Ga": 16.7}}, "ground_state": {"method": "r²SCAN", "program": "our DFT code", "energy_above_hull_meV_per_atom": 83, "magnetic_order": "none"}, "run_times": {"this_property": ["Our DFT code, r²SCAN single point with Bader charges (9 atoms, 486 k-points): 30 s on 4 vCPUs (AMD EPYC)."]}}